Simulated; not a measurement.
{"formula": "Rb2MgH4", "space_group": "Pnma", "property": "Seebeck coefficient against doping and temperature", "of": {"carriers": "electrons"}, "method": {"name": "Boltzmann equation at a constant relaxation time, on HSE06's bands with spin–orbit coupling, as our own script fitted them to its levels and r²SCAN's", "program": "The DFT code and BoltzTraP2 26.3.1", "known_error": "In our only tests with gaps over 1 eV in r²SCAN, on three oxides and TiCoSb, whose gaps reach 2.2 eV, it fell short of all 14 measured coefficients, typically by a third."}, "notes": ["BoltzTraP2 interpolated the bands from 129 k-points that symmetry leaves distinct, and misses further points near the edges by about 3 meV.", "Each mass is that of one parabolic band with as many electrons and the same conductivity or Seebeck coefficient.", "The values without an axis are for grains of all orientations side by side.", "While one sign of carrier conducts, the coefficient depends on how the relaxation time changes with energy, and not on its length. The second set of values has scattering in proportion to the density of states, which in doped crystals missed measurements by more, nearly always falling short, and sometimes had the wrong sign.", "The highest power factor is sought among the dopings of 10¹⁷ to 10²¹ per cm³ that give the coefficient the carriers' own sign, and leave the Fermi level within 0.5 eV of the gap.", "Doping only moves the Fermi level in the static crystal's bands, which is crude at 10²¹ per cm³. Phonon drag and polarons are left out, and whether the crystal can be so doped or so heated isn't calculated.", "The remaining notes are on the crystal's structure and ground state.", "The gap in r²SCAN is typically 20 to 30% too narrow, by our tests."], "structure": {"cell": {"a": 8.136, "b": 6.319, "c": 11.138}, "sites": [["Rb", "4c", 0.009, 0.25, 0.1979], ["Rb", "4c", 0.3462, 0.25, 0.9151], ["Mg", "4c", 0.2762, 0.25, 0.5794], ["H", "4c", 0.188, 0.25, 0.4259], ["H", "4c", 0.5013, 0.25, 0.5801], ["H", "8d", 0.1935, 0.0126, 0.6534]], "relaxed_in": "r²SCAN", "starting_structure": "a calculated one from the Materials Project"}, "values": {"net_doping_per_cm3": [1e+18, 1e+19, 1e+20, 1e+21], "seebeck_coefficient_microvolt_per_K": {"300 K": [-567, -370, -184, -33], "600 K": [-642, -444, -248, -71], "900 K": [-685, -486, -289, -108]}, "seebeck_coefficient_with_scattering_by_density_of_states_microvolt_per_K": {"300 K": [-498, -305, -147, -20], "600 K": [-607, -409, -219, -36], "900 K": [-648, -450, -254, -60]}, "seebeck_coefficient_by_axis_microvolt_per_K": {"a": {"300 K": [-573, -376, -188, -37], "600 K": [-648, -450, -254, -81], "900 K": [-693, -495, -298, -119]}, "b": {"300 K": [-573, -376, -188, -30], "600 K": [-643, -445, -248, -58], "900 K": [-677, -479, -280, -88]}, "c": {"300 K": [-544, -348, -165, -25], "600 K": [-625, -427, -232, -66], "900 K": [-673, -475, -279, -109]}}, "conductivity_over_relaxation_time_1e18_per_ohm_m_s": {"300 K": [0.036, 0.36, 3.5, 29], "600 K": [0.033, 0.33, 3.2, 27], "900 K": [0.03, 0.3, 2.9, 24]}, "conductivity_over_relaxation_time_by_axis_1e18_per_ohm_m_s": {"a": {"300 K": [0.052, 0.52, 5.1, 45], "600 K": [0.049, 0.49, 4.9, 43], "900 K": [0.046, 0.46, 4.5, 40]}, "b": {"300 K": [0.034, 0.34, 3.4, 29], "600 K": [0.032, 0.32, 3.2, 26], "900 K": [0.028, 0.28, 2.8, 22]}, "c": {"300 K": [0.023, 0.23, 2.0, 13], "600 K": [0.018, 0.18, 1.7, 12], "900 K": [0.015, 0.15, 1.4, 11]}}, "fermi_level_above_the_conduction_band_bottom_eV": {"300 K": [-0.1, -0.04, 0.03, 0.21], "600 K": [-0.26, -0.14, -0.01, 0.2], "900 K": [-0.44, -0.26, -0.08, 0.18]}, "conductivity_mass_in_electron_masses": {"300 K": [0.77, 0.78, 0.8, 0.97], "600 K": [0.85, 0.85, 0.87, 1.0], "900 K": [0.95, 0.95, 0.97, 1.2]}, "seebeck_mass_in_electron_masses": {"300 K": [1.8, 1.8, 1.8, 1.1], "600 K": [1.6, 1.6, 1.6, 1.2], "900 K": [1.5, 1.5, 1.4, 1.3]}, "highest_power_factor_over_relaxation_time_1e10_W_per_m_K2_s": {"300 K": 12, "600 K": 23, "900 K": 34}, "doping_at_that_power_factor_per_cm3": {"300 K": 1e+20, "600 K": 3e+20, "900 K": 4e+20}, "seebeck_coefficient_at_that_power_factor_microvolt_per_K": {"300 K": -157, "600 K": -172, "900 K": -172}, "gap_of_these_bands_eV": 4.97}, "ground_state": {"method": "r²SCAN", "program": "dft", "energy_above_hull_meV_per_atom": 27, "magnetic_order": "none"}, "notes_on_the_results": {"notes": ["The bands are r²SCAN's, corrected by a fit to HSE06's own levels at 35 k-points. Near the edges the fit misses a point that is left out of it by about 2 meV, on average.", "The bands have a gap of 4.97 eV, against a gap of 4.44 eV in r²SCAN with spin–orbit coupling.", "Within 0.3 eV of their bottom, the conduction bands have minima at the zone-boundary point k = (0, 0.5, 0.5) (one valley, shared by 2 bands) and at a point near k = (0, 0.32, 0) (2 valleys, 0.02 eV higher). Here k is in the reciprocal axes of the conventional cell. Valleys with a barrier of under 15 meV between them count as one.", "The remaining notes are on the crystal's structure and ground state.", "The crystal lies 27 meV per atom above another structure of this formula, one built by analogy in space group I4/mmm."]}, "run_times": {"this_property": ["r²SCAN+SOC single point with band energies, 5 runs (28 atoms, 16 k-points): from 13 s (bands at 20 k-points) to 99 s (bands at 44 k-points) on 16 vCPUs, summing to 3.1 min.", "Gaussian-process model of a hybrid's correction to the bands, 3 runs: 1 to 2 s each on 4 vCPUs (AMD EPYC), summing to 4 s.", "HSE06+SOC single point with band energies, 2 runs (28 atoms, 8 k-points, light settings): 84 s (bands at 12 k-points) and 2.8 min (bands at 18 k-points) on 32 vCPUs (Intel Xeon).", "BoltzTraP2, band interpolation and Boltzmann transport (28 atoms, 19 bands, 129 irreducible k-points): 4 s on 4 vCPUs (AMD EPYC).", "BoltzTraP2, band interpolation and search for valleys (28 atoms, 19 bands, 129 irreducible k-points): 2 s on 4 vCPUs (AMD EPYC).", "Together these used 3.1 vCPU-hours."]}}